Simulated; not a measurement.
{"formula": "Sr2Ag5Zn2", "space_group": "P4/mmm", "property": "orbital make-up of the electronic states", "method": {"name": "r²SCAN, with Löwdin's projections of the states", "program": "our DFT code", "known_error": "In our tests on 61 crystals, our DFT code and VASP agreed within 0.05 eV on a centre and 1 point on a share nine times in ten, but another choice of orbitals often changes a share by 10 to 60% of itself, and typically moves a centre by 0.1 eV, or by 0.3 for an early metal's d and 0.7 for a metal's p."}, "notes": ["Our DFT code projects the states on free atoms' orbitals, made orthogonal by Löwdin's method, and our own script averages over energy, so counts and shares are approximate.", "A shell's centre is the mean energy of the middle 80% of its filled states, over all its element's atoms, and its marks are the means around their 10% and 90% points. Its count includes its share of the bonds, so a formally empty shell has one too.", "In our tests against measurement (in arXiv:1505.05245 and arXiv:2007.11150), r²SCAN put the d states of Zn and Cd 1.6 to 3.2 eV too high.", "Energies are from the Fermi level, and states are counted down to −12 eV, or −17 for Zn 3d. A shell may have gaps between its marks, so its centre is a mean and needn't be a level. Weight in a distant band can pull a mark far out, and the centre too.", "Densities of states are of both spins, and are converged to about 5%, except beside narrow peaks and in dips. Those at the Fermi level are averaged over about 0.1 eV, so beside a steep edge they take in its tail.", "The empty d shell of Sr is projected on for the shares, and not for the counts.", "The d shell of Sr is wide enough to take in part of the neighbours' states, so its weight at the Fermi level can be too high."], "caution": "Some of these results are doubtful; see the notes after them.", "structure": {"cell": {"a": 4.576, "c": 9.47}, "sites": [["Sr", "1a", 0, 0, 0], ["Sr", "1b", 0, 0, 0.5], ["Ag", "1c", 0.5, 0.5, 0], ["Ag", "4i", 0, 0.5, 0.229], ["Zn", "2h", 0.5, 0.5, 0.3657]], "relaxed_in": "r²SCAN", "starting_structure": "a calculated one from the Alexandria database"}, "values": {"filled_shells": {"Ag 4d": {"electrons_per_atom": 9.9, "centre_eV": -5.05, "lower_mark_eV": -5.8, "upper_mark_eV": -4.4}, "Zn 3d": {"electrons_per_atom": 10.0, "centre_eV": -7.5, "lower_mark_eV": -7.7, "upper_mark_eV": -6.9}}, "states_at_the_fermi_level_per_eV_per_atom": 0.37, "mean_states_per_eV_per_atom_in_ranges_from_the_fermi_level": {"−1.5 to 0 eV": 0.31, "−0.3 to 0 eV": 0.31, "0 to 0.3 eV": 0.39, "0 to 1.5 eV": 0.45}, "shares_at_the_fermi_level_percent": {"Sr 4d": 36, "Ag 4d": 5, "the rest": 59}, "states_at_the_fermi_level_per_eV_per_atom_of_its_element": {"Sr 4d": 0.6, "Ag 4d": 0.031, "Zn 3d": 0.006}}, "ground_state": {"method": "r²SCAN", "program": "our DFT code", "energy_above_hull_meV_per_atom": 100, "magnetic_order": "none"}, "notes_on_the_results": {"notes": ["Within 1.5 eV of the Fermi level the density of states, per eV and atom and averaged over about 0.1 eV, is highest (0.56) at +0.80 eV. Within 1.5 eV of the Fermi level it is lowest (0.25) at −1.25 eV.", "The rest of the states lies in shells that aren't named, such as most elements' outer s, or in no orbital, as between the atoms. At the Fermi level it is so large that the named shells are a poor description. Most metals' empty p shells aren't projected on, so their neighbours' counts and shares take in part of that weight."]}, "run_times": {"this_property": ["Our DFT code, r²SCAN single point with density of states, 2 runs (9 atoms, 256 k-points, 1,372-point k-mesh for the density of states): 11 to 37 s each on 16 vCPUs.", "Of these, the runs added for the analysis of the shells (methods run: r²SCAN) used 9.9 vCPU-minutes.", "Of these, the runs added for the analysis of the Fermi level (methods run: r²SCAN) used 2.9 vCPU-minutes.", "A calculation may also rest on runs that weren't added for it."]}}